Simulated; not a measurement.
{"formula": "Ag3VO4", "space_group": "P-43n", "property": "refractive index and optical absorption", "method": {"name": "r²SCAN by independent particles, moved to HSE06's gap, without excitons, local fields, phonons or spin–orbit coupling", "program": "dft", "known_error": "In our tests on 54 crystals with direct gaps over 1.2 eV, it missed the refractive index measured below the gap by 3% on average, while Abbe numbers were about a quarter too high, and absorption near the edge was often only half the measured."}, "notes": ["The onsets share the error of HSE06's gap. In our tests on 25 oxides of early transition metals to which it gave 2 to 4 eV, HSE06 missed the measured gap, mostly an edge of absorption, by 0.4 eV on average, and was usually too wide.", "The remaining notes are on the crystal's structure and ground state.", "r²SCAN puts Cu's and Ag's filled d levels too high, so such a compound's gap is typically 0.8 to 1.5 eV too narrow, and can close."], "caution": "Some of these results are doubtful; see the notes after them.", "structure": {"cell": {"a": 6.101}, "sites": [["Ag", "6c", 0.25, 0.5, 0], ["V", "2a", 0, 0, 0], ["O", "8e", 0.1638, 0.1638, 0.1638]], "relaxed_in": "r²SCAN", "starting_structure": "a calculated one from the Open Quantum Materials Database"}, "values": {"refractive_index_at_long_wavelengths": 2.32, "electronic_permittivity": 5.37, "refractive_index_at_589_nm": 2.5, "abbe_number": null, "onset_of_direct_absorption_at_1_per_μm_eV": 2.5, "onset_above_band_gap_eV": 0.4, "onset_of_direct_absorption_at_10_per_μm_eV": 2.95, "direct_absorption_at_589_nm_per_μm": 0, "efficiency_of_an_ideal_solar_cell_0.5_μm_thick_by_direct_absorption_percent": 10.8}, "ground_state": {"method": "r²SCAN", "program": "dft", "energy_above_hull_meV_per_atom": 33, "magnetic_order": "none"}, "notes_on_the_results": {"notes": ["Every transition is moved up by 1.05 eV, which makes the least direct gap 2.30 eV, as in HSE06. The band gap in HSE06 is 2.09 eV, and without phonons nothing is absorbed between the two.", "The transition across r²SCAN's least direct gap, at Γ, is weak: its Kane energy 2|p|²/m is 0.02 eV, as a mean over polarisations. That is summed over the 3 transitions within about 0.03 eV of the lowest. No transition at that point up to 3.0 eV higher has a mean Kane energy of 1 eV.", "Up to 9 eV, the mean ε₂, smoothed by 0.1 eV, has peaks of 4.1 at 3.2 eV, 5.2 at 6.0 eV and 7.7 at 7.3 eV.", "The index rises by 0.2174 from 656 to 486 nm, for an Abbe number of 6.9, which doesn't count, since the crystal absorbs at or near those wavelengths.", "Sunlight (AM1.5G) offers 12.7 mA/cm² above the band gap of 2.09 eV, of which a film 500 nm thick on a mirror, with no reflection at its front, absorbs 6.6 by direct transitions. With only the radiative loss of a perfect absorber with that gap, a film's efficiency would be 10.8%.", "The remaining notes are on the crystal's structure and ground state.", "The crystal lies 33 meV per atom above another structure of this formula, a measured one (COD 4001677) in space group C2/c."]}, "run_times": {"this_property": ["HSE06 single point with band energies (16 atoms, 5×5×5 k-mesh, bands at 2 k-points): 62 s on 16 vCPUs (Intel Xeon).", "r²SCAN single point with independent-particle optics (16 atoms, 5×5×5 k-mesh, 153 bands, k·p interpolation between the k-points): 48 s on 4 vCPUs (Intel Xeon).", "r²SCAN single point with independent-particle optics (16 atoms, 5×5×5 k-mesh, 1 k-point for the optics, 31 empty bands): 19 s on 4 vCPUs (Intel Xeon).", "Together these used 21 vCPU-minutes."]}}